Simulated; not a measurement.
{"formula": "Sr2Mn3Sb2O2", "space_group": "I4/mmm", "property": "band gap", "method": {"name": "HSE06, without phonons or spin–orbit coupling", "program": "dft", "known_error": "In our tests HSE06 left no gap in two magnets that are measured to have one of about 1 eV or more."}, "notes": ["The calculation keeps the crystal's symmetry, so it could miss a gap that needs orbitals or charges to order, or atoms to pair.", "The remaining notes are on the crystal's structure and ground state.", "r²SCAN can give a metal moments that are too large, or that the real one lacks, and can choose the wrong order.", "r²SCAN's large moments on Mn made several metals' volumes over 5% too large in our tests."], "caution": "The crystal's structure or ground state is in some doubt; see the notes after the results.", "values": {"band_gap_eV": 0.0}, "structure": {"cell": {"a": 4.228, "c": 20.055}, "sites": [["Sr", "4e", 0, 0, 0.4199], ["Mn", "2a", 0, 0, 0], ["Mn", "4d", 0, 0.5, 0.25], ["Sb", "4e", 0, 0, 0.1648], ["O", "4c", 0, 0.5, 0]], "relaxed_in": "r²SCAN", "starting_structure": "a calculated one from the Materials Project"}, "ground_state": {"method": "r²SCAN", "program": "dft", "energy_above_hull_meV_per_atom": 0, "band_gap_eV": 0.0, "band_gap_with_spin_orbit_eV": 0.0, "magnetic_order": "antiferromagnetic"}, "notes_on_the_results": {"notes": ["The bands touch, cross or nearly do, so any gap is under 0.05 eV.", "The band edges aren't followed once the gap has closed, so how far the bands overlap or have crossed is unknown.", "The remaining notes are on the crystal's structure and ground state.", "In its magnetic order, a distortion strains the crystal by up to 0.3% and shifts atoms by up to 0.01 Å, which is averaged out in the structure that is given."]}, "run_times": {"this_property": ["HSE06 single point with band energies (18 atoms, 50 k-points, bands at 6 k-points, spin-polarised): 11 min on 16 vCPUs (AMD EPYC).", "HSE06 single point with band energies (18 atoms, 50 k-points, bands at 6 k-points, spin-polarised): 10 min on 32 vCPUs (Intel Xeon).", "PBEsol+U single point, 2 runs (18 atoms, 12 k-points, spin-polarised): 15 to 26 s each on 4 vCPUs (AMD EPYC).", "PBEsol+U search for the lowest filling of the orbitals (18 atoms, 12 k-points, spin-polarised, light settings): 15 s on 4 vCPUs (AMD EPYC).", "Together these used 8.4 vCPU-hours."]}}